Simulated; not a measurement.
{"formula": "RuPd2Pt", "space_group": "P4mm", "property": "Bader charges", "method": {"name": "r²SCAN, with Bader's analysis of the density", "program": "our DFT code", "known_error": "In our tests on over 100 crystals, our DFT code's and VASP's mean charges of an element differed by 0.01 e in the median, and by about 0.3 e at most, in perchlorates, where our DFT code's match a calculation with all the electrons."}, "notes": ["Sites are numbered by element in the order of the structure's list, and are given only where an element's atoms differ by 0.05 e or more.", "A Bader charge is not an oxidation state: in a salt it's usually smaller, and in an alloy it also counts how the atoms share the space.", "Our own script averages the atoms' charges, and gives any maximum of the density on a bond between two like atoms of a non-metal or metalloid to those atoms.", "Electrons between the atoms, as in an electride, count as an atom's unless the density has a maximum there.", "The values leave out spin–orbit coupling."], "values": {"mean_charges_e": {"Ru": 0.34, "Pd": -0.05, "Pt": -0.23}, "charges_of_unlike_sites_e": {"Pd1": -0.01, "Pd2": -0.1}, "mean_basin_volumes_Å3": {"Ru": 13.3, "Pd": 14.7, "Pt": 15.8}}, "structure": {"cell": {"a": 2.742, "c": 7.778}, "sites": [["Ru", "1a", 0, 0, 0], ["Pd", "1a", 0, 0, 0.5001], ["Pd", "1b", 0.5, 0.5, 0.76], ["Pt", "1b", 0.5, 0.5, 0.2379]], "relaxed_in": "r²SCAN", "starting_structure": "a calculated one from the Alexandria database"}, "ground_state": {"method": "r²SCAN", "program": "our DFT code", "energy_above_hull_meV_per_atom": 62, "magnetic_order": "none"}, "run_times": {"this_property": ["Our DFT code, r²SCAN single point with Bader charges (4 atoms, 3,468 k-points): 33 s on 4 vCPUs (Intel Xeon)."]}}